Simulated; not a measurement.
{"formula": "ScHf4N5", "space_group": "R-3m", "property": "plasma frequency and Fermi velocity", "method": {"name": "r²SCAN", "program": "The DFT code and BoltzTraP2 26.3.1", "known_error": "In our tests on 28 metals, its plasma frequencies missed the measured ones by 13% in the median and were mostly too high, most of all in the magnets Fe and FeSn, at 1.7 and 2.6 times the measured."}, "notes": ["BoltzTraP2 interpolated the bands from 3813 irreducible k-points. The sums over the Fermi surface are at 300 K, without spin–orbit coupling. The plasma frequency is Drude's, unscreened. All electrons are taken to have one mean free path λ, which isn't calculated. Correlations that make electrons heavier are left out.", "The remaining notes are on the crystal's structure and ground state.", "Another structure of this formula, one from Alexandria in space group I4/m, lies 11 meV per atom below the crystal."], "structure": {"cell": {"a": 3.196, "c": 39.115}, "sites": [["Sc", "3a", 0, 0, 0], ["Hf", "6c", 0, 0, 0.2002], ["Hf", "6c", 0, 0, 0.3997], ["N", "3b", 0, 0, 0.5], ["N", "6c", 0, 0, 0.0998], ["N", "6c", 0, 0, 0.2995]], "relaxed_in": "r²SCAN", "starting_structure": "a calculated one, made by putting other elements into a structure from the Materials Project or the Crystallography Open Database and relaxing it with the learned potential PET-OMat"}, "values": {"plasma_frequency_eV": 7.31, "rms_fermi_velocity_1e5_m_per_s": 9.22, "resistivity_times_mean_free_path_1e-16_ohm_m2": 8.99, "lowest_plasma_frequency_eV": 6.52, "highest_plasma_frequency_eV": 7.67, "resistivity_times_mean_free_path_along_best_axis_1e-16_ohm_m2": 8.15, "resistivity_times_mean_free_path_along_worst_axis_1e-16_ohm_m2": 11.3}, "ground_state": {"method": "r²SCAN", "program": "dft", "energy_above_hull_meV_per_atom": 22, "magnetic_order": "none"}, "notes_on_the_results": {"notes": ["The plasma frequency is 7.67 eV in the ab plane and 6.52 along c, with a root mean square of 7.31. On their own k-mesh, these sums have 0.28 states per eV and atom at the Fermi level.", "The resistivity times λ is 8.15 × 10⁻¹⁶ Ω m² in the ab plane and 11.3 along c, with a harmonic mean of 8.99."]}, "run_times": {"this_property": ["r²SCAN single point with band energies (10 atoms, 400 k-points, bands at 72 k-points): 18 s on 4 vCPUs (AMD EPYC).", "r²SCAN single point with band energies, 9 runs (10 atoms, 400 k-points): from 9 s (bands at 196 k-points) to 35 s (bands at 1,906 k-points) on 16 vCPUs (AMD EPYC), summing to 2.9 min.", "BoltzTraP2, band interpolation and Boltzmann transport, 4 runs (10 atoms): from 10 s (4 bands, 72 irreducible k-points) to 20 s (6 bands, 1,500 irreducible k-points) on 4 vCPUs (Intel Xeon), summing to 60 s.", "BoltzTraP2, band interpolation and Boltzmann transport (10 atoms, 6 bands, 3,813 irreducible k-points): 79 s on 32 vCPUs (AMD EPYC).", "Together these used 93 vCPU-minutes."]}}